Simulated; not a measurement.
{"formula": "Pd3Pb2Se2", "space_group": "R-3m", "property": "surface energy and work function", "of": {"face": "(1 0 -1 1)", "termination": "half a plane of PdPb, with Se at 1.05 Å beneath it as cut"}, "method": {"name": "r²SCAN on a slab", "program": "dft", "known_error": "In our r²SCAN tests, work functions were 0.2 eV too low on average and up to 0.7 (37 faces of 16 crystals), and five elements' mean surface energies within 21% of measurement; compounds' are untested."}, "notes": ["The surface stress is rough: in our test on one face of a metal, it went from 0.8 to 1.9 N/m with the mesh and the thickness.", "The cut leaves half of one plane on each side, and a face that ends in a whole plane can have very different values.", "The cut breaks 9.7 Pd–Pb (2.99 to 3.00 Å), 6.4 Pd–Pd (3.00 Å), 3.2 Pb–Se (3.13 Å) and 3.2 Pd–Se (2.46 Å) bonds per nm², besides 6.4 Pb–Se (3.53 Å) contacts, for the two new faces together.", "The slab is bare and stoichiometric. A learned potential (PET-OMat) chose its cut and starting positions, from which r²SCAN relaxed it. A reconstruction may have been missed, and no other thickness was tried.", "The values leave out spin–orbit coupling.", "The remaining notes are on the crystal's structure and ground state.", "A real form can lie above another if it is made at high pressure or temperature. DFT can also misrank two forms, as r²SCAN puts rutile above anatase, and hcp Co above bcc."], "caution": "The crystal's structure or ground state is in some doubt; see the notes after the results.", "values": {"surface_energy_J_per_m2": 0.66, "work_function_eV": 4.57, "tensile_surface_stress_averaged_over_directions_N_per_m": 0.9, "outer_atoms_move_out_from_slab_middle_A": {"Pd": -0.33, "Pb": -0.32}}, "structure": {"cell": {"a": 6.002, "c": 14.629}, "sites": [["Pd", "9d", 0.5, 0, 0.5], ["Pb", "3a", 0, 0, 0], ["Pb", "3b", 0, 0, 0.5], ["Se", "6c", 0, 0, 0.2863]], "relaxed_in": "r²SCAN", "starting_structure": "a calculated one from the Materials Project", "slab": {"atoms": 42, "thickness_A": 14.7, "surface_cell": {"a": 6.0, "b": 10.35, "gamma": 90.0}}}, "ground_state": {"method": "r²SCAN", "program": "dft", "energy_above_hull_meV_per_atom": 6, "magnetic_order": "none"}, "notes_on_the_results": {"notes": ["The remaining notes are on the crystal's structure and ground state.", "The crystal lies 6 meV per atom above another structure of this formula, one built by analogy with a form of Pd₃Pb₂Te₂, in space group Pmmn."]}, "run_times": {"this_property": ["The learned potential PET-OMat, first guess at the structure, which DFT may not use (7 atoms): 8 s on 4 vCPUs (Intel Xeon).", "The learned potential PET-OMat, screening and relaxations of candidate slabs, 3 runs (at most 112 atoms): from 47 s (1 face) to 4.1 min (12 faces) on 16 vCPUs (Intel Xeon), summing to 5.9 min.", "r²SCAN relaxation in a fixed cell, 4 runs (cell with vacuum): from 71 s (42 atoms, 24 k-points, 6 steps) to 3.0 min (56 atoms, 21 k-points, 6 steps) on 16 vCPUs (AMD EPYC), summing to 7.2 min.", "r²SCAN single point, 7 runs: from 37 s (14 atoms, 756 k-points) to 2.9 min (56 atoms, 50 k-points, cell with vacuum) on 16 vCPUs (AMD EPYC), summing to 9.1 min.", "r²SCAN single point (7 atoms, 1,440 k-points): 1.9 min on 4 vCPUs (AMD EPYC).", "Together these used 6.1 vCPU-hours.", "These runs were for 4 cuts of its faces together."]}}